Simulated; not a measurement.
{"formula": "Ba3LaRuIrO9", "space_group": "P6_3mc", "property": "Mössbauer parameters", "of": {"nucleus": "193Ir"}, "method": {"name": "r²SCAN", "program": "dft", "known_error": "These runs use the DFT code's usual PAW data, as the ground state did."}, "notes": ["The hyperfine field rests on the calculated magnetic order, leaves out its orbital and dipolar parts, which can be as large, and isn't given as a value. It has hardly been tested at this nucleus, and may be several times off.", "Spin–orbit coupling is left out, which can move the gradients at and beside Ir. In our tests it moved some heavy elements' by next to nothing, and Bi's in Bi₂Se₃ by over half.", "The gradients are those of the magnetic state, whose order, uneven filling of the orbitals or slight distortion can give a site a gradient or an asymmetry that the structure's symmetry forbids.", "The remaining notes are on the crystal's structure and ground state.", "The magnetic orders were compared without spin–orbit coupling, which is strong on Ru, and can change which is lowest.", "r²SCAN can choose the wrong magnetic order, or give one to a crystal that really has none."], "caution": "The crystal's structure or ground state is in some doubt; see the notes after the results.", "values": {"sites": {"Ir": {"isomer_shift_mm_per_s": -0.58, "quadrupole_splitting_mm_per_s": 6.29, "Vzz_1e21_V_per_m2": 40.8, "asymmetry": 0.06, "Vzz_axis": "along c", "contact_hyperfine_field_T": null}}}, "structure": {"cell": {"a": 5.953, "c": 15.048}, "sites": [["Ba", "2a", 0, 0, 0], ["Ba", "2b", "1/3", "2/3", 0.1397], ["Ba", "2b", "1/3", "2/3", 0.8528], ["La", "2a", 0, 0, 0.2476], ["Ru", "2b", "1/3", "2/3", 0.4169], ["Ir", "2b", "1/3", "2/3", 0.5815], ["O", "6c", 0.1795, 0.8205, 0.3466], ["O", "6c", 0.1788, 0.8212, 0.6566], ["O", "6c", 0.4915, 0.5085, 0.4974]], "relaxed_in": "r²SCAN", "starting_structure": "a calculated one from the Materials Project"}, "ground_state": {"method": "r²SCAN", "program": "dft", "energy_above_hull_meV_per_atom": 3, "magnetic_order": "antiferromagnetic"}, "notes_on_the_results": {"notes": ["The parameters are for atoms at rest. Velocities are for the γ ray of 73 keV. The splitting has the sign of eQVzz, for the ground level's tabulated quadrupole moment Q of +751 mb (Stone, IAEA, INDC(NDS)-0833, 2021).", "At Ir the calculation gives a contact hyperfine field of size 4.2 T.", "By Löwdin's projections in the DFT code, Ir's d orbitals hold 7.00 electrons, and dxy + dx²−y² − (dxz + dyz)/2 − dz² is +0.55, with z along the axis of Vzz. These counts move charge from anions to cations, so they compare only between sites with like neighbours, and to about 0.03 electron. A positive imbalance makes Vzz more positive, but uneven p orbitals, which aren't counted, often outweigh it.", "The isomer shift is against Ir metal, from the density at the nucleus by a straight line that is fitted to the measured shifts of 7 sites. So few sites make the known error itself unsure, and five of them are complex ions, which we calculated in salts of our own choice.", "The remaining notes are on the crystal's structure and ground state.", "The ground state's band edges weren't searched for again with spin–orbit coupling, so its gap with that may be too wide.", "Without a U, the gap in r²SCAN of a compound with moments on an open d shell can be several times too narrow."]}, "run_times": {"this_property": ["r²SCAN single point with electric field gradients (60 atoms, 72 k-points, spin-polarised): 75 s on 16 vCPUs (Intel Xeon).", "r²SCAN single point (60 atoms, 72 k-points, spin-polarised): 13 min on 16 vCPUs (Intel Xeon).", "Together these used 3.9 vCPU-hours."]}}